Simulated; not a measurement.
{"formula": "SrNi2AsN", "space_group": "Cmcm", "property": "electric field gradients and quadrupole couplings", "method": {"name": "r²SCAN", "program": "our DFT code", "known_error": "In our tests on 74 crystals, none a known magnet or with a U, 83 quadrupole couplings lay typically 10% from the measured ones, but small ones can be far off, and in four salts with nearly degenerate d orbitals Fe's Mössbauer splittings were mostly 1.6 to 3 times too large."}, "notes": ["The gradients are for atoms at rest. Vzz is the tensor's principal value of largest size. A coupling is the size of eQVzz/h, for the isotope's tabulated quadrupole moment Q (Stone, IAEA, INDC(NDS)-0833, 2021).", "The gradient at Ni is less sure than the known error says. In our repeats of gradients over 0.3 × 10²¹ V/m² that passed our other checks, our DFT code's and VASP's sizes differed by over a quarter at 17 of 48 sites of Ni and 12 of 44 of Ir, against 4% of all others.", "The gradients are those of the magnetic state, whose order, uneven filling of the orbitals or slight distortion can give a site a gradient or an asymmetry that the structure's symmetry forbids. Where it makes a site's atoms differ, the largest is given. An NQR line leaves out the hyperfine field of that order, which would split it.", "The remaining notes are on the crystal's structure and ground state.", "r²SCAN can give a metal moments that are too large, or that the real one lacks, and can choose the wrong order."], "caution": "Some of these results are doubtful; see the notes after them.", "values": {"sites": {"Sr": {"Vzz_1e21_V_per_m2": -5.73, "asymmetry": 0.77, "isotope": "87Sr", "quadrupole_coupling_size_MHz": 42.3, "highest_NQR_line_MHz": 6.7}, "Ni": {"Vzz_1e21_V_per_m2": -2.37, "asymmetry": 0.7, "isotope": "61Ni", "quadrupole_coupling_size_MHz": 9.27, "highest_NQR_line_MHz": 5.0}, "As": {"Vzz_1e21_V_per_m2": -3.29, "asymmetry": 0.78, "Vzz_axis": "along b", "isotope": "75As", "quadrupole_coupling_size_MHz": 24.7, "highest_NQR_line_MHz": 13.5}, "N": {"Vzz_1e21_V_per_m2": -1.04, "asymmetry": 0.81, "isotope": "14N", "quadrupole_coupling_size_MHz": 0.514, "highest_NQR_line_MHz": 0.49}}}, "structure": {"cell": {"a": 3.873, "b": 11.157, "c": 6.847}, "sites": [["Sr", "4c", 0, 0.4558, 0.25], ["Ni", "8f", 0, 0.1592, 0.0565], ["As", "4c", 0, 0.7304, 0.25], ["N", "4a", 0, 0, 0]], "relaxed_in": "r²SCAN", "starting_structure": "a calculated one from the Alexandria database"}, "ground_state": {"method": "r²SCAN", "program": "our DFT code", "energy_above_hull_meV_per_atom": 71, "magnetic_order": "antiferromagnetic"}, "notes_on_the_results": {"notes": ["By Löwdin's projections, As's p orbital along the axis of Vzz holds 1.27 electrons, and the two across it 1.30 each on average. These counts move charge from anions to cations, so they compare only between sites with like neighbours, and to about 0.03 electron. In our tests an imbalance of under 0.2 electron followed the gradient poorly.", "At Sr, Ni and N, a coarser mesh of k-points may change the gradient by up to a quarter, or by 0.04 × 10²¹ V/m² where it is small.", "Where the asymmetry is near 1, Vzz's sign and axis say little.", "The remaining notes are on the crystal's structure and ground state.", "In its magnetic order, a distortion shifts atoms by up to 0.01 Å, which is averaged out in the structure that is given."]}, "run_times": {"this_property": ["Our DFT code, r²SCAN single point with electric field gradients, 2 runs (20 atoms, spin-polarised): 68 s (300 k-points) and 2.0 min (630 k-points) on 16 vCPUs (Intel Xeon).", "Our DFT code, r²SCAN single point (20 atoms, 400 k-points, spin-polarised): 1.9 min on 16 vCPUs (Intel Xeon).", "Together these used 81 vCPU-minutes."]}}